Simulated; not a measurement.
{"formula": "Ba3PN", "space_group": "P6_3/mmc", "property": "electric field gradients and quadrupole couplings", "method": {"name": "r²SCAN+rVV10", "program": "dft", "known_error": "In our tests on 74 crystals, 83 quadrupole couplings of various elements lay typically 10% from the measured ones, and within 25% four times in five, though small ones can be far off."}, "notes": ["The gradients are for atoms at rest. Vzz is the tensor's principal value of largest size. A coupling is the size of eQVzz/h, for the isotope's tabulated quadrupole moment Q (Stone, IAEA, INDC(NDS)-0833, 2021)."], "caution": "The crystal's structure or ground state is in some doubt; see the notes after the results.", "values": {"sites": {"Ba": {"Vzz_1e21_V_per_m2": -7.07, "asymmetry": 0.4, "isotope": "137Ba", "quadrupole_coupling_size_MHz": 40.3, "highest_NQR_line_MHz": 20.7}, "P": {"Vzz_1e21_V_per_m2": 1.29, "asymmetry": 0.0}, "N": {"Vzz_1e21_V_per_m2": -0.57, "asymmetry": 0.0, "Vzz_axis": "along c", "isotope": "14N", "quadrupole_coupling_size_MHz": 0.284, "highest_NQR_line_MHz": 0.213}}}, "structure": {"cell": {"a": 7.184, "c": 6.465}, "sites": [["Ba", "6h", 0.8336, 0.6672, 0.25], ["P", "2c", "1/3", "2/3", 0.25], ["N", "2a", 0, 0, 0]], "relaxed_in": "r²SCAN+rVV10", "starting_structure": "a calculated one from the Alexandria database"}, "ground_state": {"method": "r²SCAN+rVV10", "program": "dft", "energy_above_hull_meV_per_atom": 14, "magnetic_order": "none"}, "notes_on_the_results": {"notes": ["By Löwdin's projections, N's p orbital along the axis of Vzz holds 1.37 electrons, and the two across it 1.38 each on average. These counts move charge from anions to cations, so they compare only between sites with like neighbours, and to about 0.03 electron. In our tests an imbalance of under 0.2 electron followed the gradient poorly.", "The remaining notes are on the crystal's structure and ground state.", "The crystal lies 14 meV per atom above another structure of this formula, one from our own calculations in space group P2_1/c.", "At its size, the gap in r²SCAN+rVV10 is typically 20 to 40% too narrow, by our tests, and can be under half the real one."]}, "run_times": {"this_property": ["r²SCAN+rVV10 single point with electric field gradients (10 atoms, 162 k-points): 9 s on 4 vCPUs (AMD EPYC).", "r²SCAN+rVV10 single point (10 atoms, 162 k-points): 11 s on 4 vCPUs (AMD EPYC).", "Together these used 80 vCPU-seconds."]}}